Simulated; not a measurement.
{"formula": "CuSb", "space_group": "P6_3/mmc", "property": "optical response and colour of a metal", "method": {"name": "r²SCAN", "program": "dft", "known_error": "In our tests on 21 metals, its reflectance near 633 nm missed the measured one by 4 percentage points in the median, but by 19 to 28 in copper, TiN and AuAl₂, and in an earlier test by 38 in VN."}, "notes": ["The spectrum is that of independent particles, without local fields or spin–orbit coupling. The free electrons' damping isn't calculated, but taken as 0.1 eV. The transitions between bands are smeared by 0.1 eV, and their lifetimes, which would smooth peaks and dips, are left out.", "A reflectance is a flat surface's at normal incidence, and the colour is that of its mirror reflection in daylight. They and ε are means over polarisations. The film is free-standing and has that mean ε, and the sunlight is AM1.5G. The sphere is far smaller than the wavelength, and a value for a range is a mean over photon energy.", "r²SCAN puts the filled d bands of Cu too high, so any transitions from them begin too low, in a true metal by some tenths of an eV.", "The lowest plasmon is taken as the first energy at which ε₁ rises through zero with an ε₂ under 2, or under 5 if that zero is sharp. The strongest peak of energy loss can lie far higher. Over 8 eV ε₁ often grazes zero, so the plasmon can be many eV wide, and another zero could have counted. Its energy hasn't been tested against measurement."], "structure": {"cell": {"a": 4.18, "c": 5.093}, "sites": [["Cu", "2a", 0, 0, 0], ["Sb", "2c", "1/3", "2/3", 0.25]], "relaxed_in": "r²SCAN", "starting_structure": "a calculated one from the Alexandria database"}, "values": {"unscreened_plasma_energy_of_free_electrons_eV": 7.65, "least_unscreened_plasma_energy_over_polarisations_eV": 7.5, "polarisation_of_plasmon_and_onset": "none, as they are those of the mean ε", "lowest_plasmon_eV": 15.43, "interband_onset_eV": null, "reflectance_percent": {"450 nm": 71, "550 nm": 78, "633 nm": 82, "650 nm": 82}, "permittivity_at_633_nm": {"ε1": -24, "ε2": 15}, "interband_ε2": {"0.5 eV": 69, "0.75 eV": 46, "1 eV": 49, "1.25 eV": 50, "1.5 eV": 32, "2 eV": 14, "3 eV": 7.5, "5 eV": 6.0}, "plasmonic_quality_−ε1/ε2_at_633_nm": 1.6, "colour_CIELAB": {"L*": 91, "a*": 0, "b*": 5, "C*": 5}, "sunlight_absorbed_by_an_opaque_piece_percent": 20, "daylight_through_a_10_nm_film_percent": 24, "width_of_hyperbolic_range_eV": 0.0, "absorption_of_a_small_sphere_in_water_um2_per_um3": {"400 to 700 nm": 15, "700 to 1350 nm": 1.8}, "mean_interband_ε2_from_800_to_2500_nm": 47}, "ground_state": {"method": "r²SCAN", "program": "dft", "energy_above_hull_meV_per_atom": 40, "magnetic_order": "none"}, "notes_on_the_results": {"notes": ["The free electrons' plasma energy is 7.65 eV (7.5 across c and 7.9 along c). With the transitions between bands, the lowest plasmon lies at 15.43 eV, where the mean ε₁ rises through zero and ε₂, with the free electrons' part, is 0.54.", "Up to 8 eV, the mean ε₂ of the transitions between bands has a local peak of 9.6 at 3.8 eV. It is already over 1 at 0.3 eV, the lowest energy that is looked at, so no onset is given. A clear window, in which it stays under 1 just above the plasmon, is looked for only where the plasmon lies under 5 eV.", "At 633 nm, depending on the polarisation, it reflects 83% across c and 78% along c, a contrast of 6 points by the unrounded values.", "Between 0.5 and 5 eV, a small sphere of it in water absorbs with its most prominent peak at 3.35 eV, where its cross-section for each volume is 57 μm² per μm³ and ε is −3.8 + 6.0i for the polarisation that absorbs most. By 5 eV that cross-section has risen further, to 85. The sphere's plasmon needs ε₁ near −3.5 and a small ε₂."]}, "run_times": {"this_property": ["r²SCAN single point with independent-particle optics (4 atoms, 1,089 k-points, 59 bands, k·p interpolation between the k-points): 38 s on 4 vCPUs (AMD EPYC)."]}}